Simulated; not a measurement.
{"formula": "In4Se3S", "space_group": "P6_3mc", "property": "Seebeck coefficient against doping and temperature", "of": {"carriers": "holes"}, "method": {"name": "Boltzmann equation at a constant relaxation time, on r²SCAN's bands with spin–orbit coupling and without rVV10", "program": "The DFT code and BoltzTraP2 26.3.1", "known_error": "In our tests on 18 doped crystals with gaps under 1 eV in r²SCAN, it missed 76 measured coefficients by 24 μV/K in the median, and nine in ten by under 100. Our checks add no k-points between the lines that a note describes, so a value can occasionally be off by several times what they show, above all where many bands cross near an edge, as in a supercell."}, "notes": ["Each mass is that of one parabolic band with as many holes and the same conductivity or Seebeck coefficient.", "The values without an axis are for grains of all orientations side by side.", "While one sign of carrier conducts, the coefficient depends on how the relaxation time changes with energy, and not on its length. The second set of values has scattering in proportion to the density of states, which in doped crystals missed measurements by more, nearly always falling short, and sometimes had the wrong sign.", "The highest power factor is sought among the dopings of 10¹⁷ to 10²¹ per cm³ that give the coefficient the carriers' own sign, and leave the Fermi level within 0.5 eV of the gap.", "Doping only moves the Fermi level in the static crystal's bands, which is crude at 10²¹ per cm³. Phonon drag and polarons are left out, and whether the crystal can be so doped or so heated isn't calculated."], "caution": "Some of these results are doubtful; see the notes after them.", "structure": {"cell": {"a": 3.981, "c": 33.458}, "sites": [["In", "2a", 0, 0, 0], ["In", "2a", 0, 0, 0.0834], ["In", "2b", "1/3", "2/3", 0.2467], ["In", "2b", "1/3", "2/3", 0.3299], ["Se", "2a", 0, 0, 0.2083], ["Se", "2a", 0, 0, 0.3684], ["Se", "2b", "1/3", "2/3", 0.9615], ["S", "2b", "1/3", "2/3", 0.1164]], "relaxed_in": "r²SCAN+rVV10", "starting_structure": "a calculated one, made by putting other elements into a structure from the Materials Project or the Crystallography Open Database and relaxing it with the learned potential PET-OMat"}, "values": {"net_doping_per_cm3": [1e+18, 1e+19, 1e+20, 1e+21], "seebeck_coefficient_microvolt_per_K": {"300 K": [437, 244, null, 18], "600 K": [526, 329, 146, 33], "900 K": [558, 381, 193, 52]}, "seebeck_coefficient_with_scattering_by_density_of_states_microvolt_per_K": {"300 K": [386, 196, null, 1], "600 K": [475, 279, null, 4], "900 K": [360, 327, 142, null]}, "seebeck_coefficient_by_axis_microvolt_per_K": {"a": {"300 K": [460, 267, 109, 31], "600 K": [563, 366, 184, 59], "900 K": [563, 425, 235, 85]}, "c": {"300 K": [434, 241, null, 12], "600 K": [518, 321, null, null], "900 K": [null, null, null, null]}}, "conductivity_over_relaxation_time_1e18_per_ohm_m_s": {"300 K": [0.082, 0.8, 6.7, 39], "600 K": [0.068, 0.67, null, 36], "900 K": [null, null, null, 34]}, "conductivity_over_relaxation_time_by_axis_1e18_per_ohm_m_s": {"a": {"300 K": [0.016, 0.16, 1.7, 19], "600 K": [0.017, 0.17, 1.8, 19], "900 K": [0.019, 0.18, 1.8, 19]}, "c": {"300 K": [0.21, 2.1, 17, 78], "600 K": [0.17, 1.7, null, null], "900 K": [null, null, null, null]}}, "undoped_seebeck_coefficient_microvolt_per_K": {"600 K": -325, "900 K": -228}, "undoped_seebeck_coefficient_with_scattering_by_density_of_states_microvolt_per_K": {"600 K": -750, "900 K": -507}, "undoped_seebeck_coefficient_by_axis_microvolt_per_K": {"a": {"600 K": -675, "900 K": -459}, "c": {"600 K": null, "900 K": null}}, "undoped_conductivity_over_relaxation_time_1e18_per_ohm_m_s": {"600 K": 0.00047, "900 K": 0.016}, "undoped_conductivity_over_relaxation_time_by_axis_1e18_per_ohm_m_s": {"a": {"600 K": 0.00033, "900 K": 0.012}, "c": {"600 K": 0.00075, "900 K": null}}, "undoped_carriers_of_each_sign_per_cm3": {"600 K": 1900000000000000.0, "900 K": 7.3e+16}, "fermi_level_below_the_valence_band_top_eV": {"300 K": [-0.07, -0.01, 0.1, 0.42], "600 K": [-0.2, -0.08, 0.08, 0.41], "900 K": [-0.35, -0.17, 0.04, 0.4]}, "conductivity_mass_in_electron_masses": {"300 K": [0.34, 0.35, 0.42, 0.72], "600 K": [0.42, 0.42, null, 0.78], "900 K": [null, null, null, 0.83]}, "seebeck_mass_in_electron_masses": {"300 K": [0.65, 0.65, null, 0.6], "600 K": [0.64, 0.64, 0.63, 0.54], "900 K": [0.65, 0.65, 0.65, 0.59]}, "highest_power_factor_over_relaxation_time_1e10_W_per_m_K2_s": {"300 K": null, "600 K": null, "900 K": null}, "doping_at_that_power_factor_per_cm3": {"300 K": null, "600 K": null, "900 K": null}, "seebeck_coefficient_at_that_power_factor_microvolt_per_K": {"300 K": null, "600 K": null, "900 K": null}, "gap_of_these_bands_eV": 0.92}, "ground_state": {"method": "r²SCAN+rVV10", "program": "dft", "energy_above_hull_meV_per_atom": 8, "magnetic_order": "none"}, "notes_on_the_results": {"notes": ["The undoped crystal's own electrons and holes change the coefficient by 10 μV/K or more up to 10¹⁸ per cm³ at 900 K, and the second set's often at heavier doping and lower temperature too. Those values hang on the gap, and on giving electrons and holes the same relaxation time. r²SCAN usually makes a gap too narrow. HSE06 gives these bands a gap of 1.25 eV.", "The bands have a gap of 0.92 eV, against a gap of 0.94 eV without spin–orbit coupling.", "The sums count the calculated bands' states within 1.2 eV of the band edges, with BoltzTraP2's limit on the Fermi function's argument (fd._FD_XMAX) set to 60. For the second set, our script finds the mean squared velocity at each energy in bins of 0.005 meV, on up to eight randomly shifted k-meshes.", "BoltzTraP2 interpolated the bands from 203 k-points that symmetry leaves distinct, and misses further points near the edges by about 1 meV. The crystal's lattice planes lie up to 33.5 Å apart, so each k-point near a band edge was put on a line of 16 across the zone, at right angles to those planes. As a check, the sums were repeated with lines of half as many, and with a Fourier series that is smoother from one line to the next, each time with other random shifts. That changes the given tables of Seebeck coefficients and conductivities by 5% or less, with a coefficient's size taken as at least 86 μV/K and at most 500. Any that it changes by over 5%, or doesn't give, is null, as is an axis's coefficient wherever its conductivity is. So is any mass or power factor that rests on one, or itself changes by over 10%, or whose best doping isn't settled.", "The undoped values hang on the gap, and the coefficient above all on the assumption that electrons and holes have the same relaxation time. At 600 and 900 K they hold only for a perfect crystal, since a real one's defects can outnumber so few carriers. At 300 K so few carriers cross the gap that they aren't given.", "The remaining notes are on the crystal's structure and ground state.", "At its size, the gap in r²SCAN+rVV10 is typically 20 to 40% too narrow, by our tests, and can be under half the real one."]}, "run_times": {"this_property": ["r²SCAN single point, 2 runs (16 atoms): 11 s (36 k-points) and 40 s (200 k-points) on 4 vCPUs.", "r²SCAN single point with band energies, 2 runs (16 atoms, 64 k-points): 54 s (bands at 52 k-points) and 68 s (bands at 3 k-points) on 4 vCPUs.", "r²SCAN+SOC single point with band energies, 3 runs (16 atoms, 64 k-points): from 45 s (bands at 28 k-points) to 60 s (bands at 43 k-points) on 16 vCPUs (AMD EPYC), summing to 2.6 min.", "r²SCAN+SOC single point with band energies (16 atoms, 64 k-points, bands at 132 k-points): 2.6 min on 16 vCPUs (Intel Xeon).", "BoltzTraP2, band interpolation and Boltzmann transport, 3 runs (16 atoms, 32 bands): from 22 s (119 irreducible k-points) to 83 s (203 irreducible k-points) on 4 vCPUs (AMD EPYC), summing to 3.0 min.", "Together these used 1.8 vCPU-hours."]}}